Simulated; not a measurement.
{"formula": "Ta5W4Cr", "space_group": "P4/mmm", "property": "electric field gradients and quadrupole couplings", "method": {"name": "r²SCAN", "program": "dft", "known_error": "In our tests on 74 crystals, none a known magnet or with a U, 83 quadrupole couplings lay typically 10% from the measured ones, but small ones can be far off, and in four salts with nearly degenerate d orbitals Fe's Mössbauer splittings were mostly 1.6 to 3 times too large."}, "notes": ["The gradients are for atoms at rest. Vzz is the tensor's principal value of largest size. A coupling is the size of eQVzz/h, for the isotope's tabulated quadrupole moment Q (Stone, IAEA, INDC(NDS)-0833, 2021). A site's number counts its element's sites in the structure's order.", "Spin–orbit coupling is left out, which can move the gradients at and beside Ta and W. In our tests it moved some heavy elements' by next to nothing, and Bi's in Bi₂Se₃ by over half.", "We haven't compared a gradient at W1 and W2 with measurement, so the known error doesn't cover it.", "The gradients are those of the magnetic state, whose order, uneven filling of the orbitals or slight distortion can give a site a gradient or an asymmetry that the structure's symmetry forbids. Where it makes a site's atoms differ, the largest is given. An NQR line leaves out the hyperfine field of that order, which would split it.", "The remaining notes are on the crystal's structure and ground state.", "r²SCAN puts the magnetic metals Cr, Fe and Co too low in energy beside many of their compounds, so one that has been made can seem unstable, most of all where that element is among its competing phases.", "r²SCAN can give a metal moments that are too large, or that the real one lacks, and can choose the wrong order."], "caution": "The crystal's structure or ground state is in some doubt; see the notes after the results.", "structure": {"cell": {"a": 3.205, "c": 16.025}, "sites": [["Ta", "1a", 0, 0, 0], ["Ta", "2g", 0, 0, 0.2029], ["Ta", "2g", 0, 0, 0.4051], ["W", "2h", 0.5, 0.5, 0.1013], ["W", "2h", 0.5, 0.5, 0.3042], ["Cr", "1d", 0.5, 0.5, 0.5]], "relaxed_in": "r²SCAN", "starting_structure": "a calculated one from the Alexandria database"}, "values": {"sites": {"Ta1": {"Vzz_1e21_V_per_m2": 0.86, "asymmetry": 0.0, "isotope": "181Ta", "quadrupole_coupling_size_MHz": 65.9, "highest_NQR_line_MHz": 14.1}, "Ta2": {"Vzz_1e21_V_per_m2": 0.7, "asymmetry": 0.0, "isotope": "181Ta", "quadrupole_coupling_size_MHz": 53.6, "highest_NQR_line_MHz": 11.5}, "Ta3": {"Vzz_1e21_V_per_m2": -0.27, "asymmetry": 0.0, "isotope": "181Ta", "quadrupole_coupling_size_MHz": 20.6, "highest_NQR_line_MHz": 4.41}, "W1": {"Vzz_1e21_V_per_m2": 1.46, "asymmetry": 0.0}, "W2": {"Vzz_1e21_V_per_m2": 0.5, "asymmetry": 0.0}, "Cr": {"Vzz_1e21_V_per_m2": -0.83, "asymmetry": 0.0, "Vzz_axis": "along c", "isotope": "53Cr", "quadrupole_coupling_size_MHz": 2.99, "highest_NQR_line_MHz": 1.5}}}, "ground_state": {"method": "r²SCAN", "program": "dft", "energy_above_hull_meV_per_atom": 39, "magnetic_order": "ferromagnetic", "kind_of_order_is_decided_in_this_method": false}, "notes_on_the_results": {"notes": ["By Löwdin's projections, Cr's d orbitals hold 5.22 electrons, and dxy + dx²−y² − (dxz + dyz)/2 − dz² is −0.01, with z along the axis of Vzz. These counts move charge from anions to cations, so they compare only between sites with like neighbours, and to about 0.03 electron. A positive imbalance makes Vzz more positive, but uneven p orbitals, which aren't counted, often outweigh it.", "At Ta1, Ta2, Ta3, W1 and W2, a coarser mesh of k-points may change the gradient by up to a quarter, or by 0.04 × 10²¹ V/m² where it is small.", "The remaining notes are on the crystal's structure and ground state.", "The magnetic order is undecided, since the lowest states are too close to rank with confidence."]}, "run_times": {"this_property": ["r²SCAN single point with electric field gradients, 2 runs (10 atoms, spin-polarised): 42 s (1,176 k-points) and 84 s (2,400 k-points) on 16 vCPUs (AMD EPYC).", "r²SCAN single point (10 atoms, 512 k-points, spin-polarised): 98 s on 4 vCPUs (AMD EPYC).", "Together these used 40 vCPU-minutes."]}}